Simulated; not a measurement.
{"formula": "LaTc3O12", "space_group": "R3c", "property": "orbital make-up of the electronic states", "method": {"name": "r²SCAN, with Löwdin's projections of the states", "program": "our DFT code", "known_error": "In our tests on 61 crystals, our DFT code and VASP agreed within 0.05 eV on a centre and 1 point on a share nine times in ten, but another choice of orbitals often changes a share by 10 to 60% of itself, and typically moves a centre by 0.1 eV, or by 0.3 for an early metal's d and 0.7 for a metal's p."}, "notes": ["Our DFT code projects the states on free atoms' orbitals, made orthogonal by Löwdin's method, and our own script averages over energy, so counts and shares are approximate.", "A shell's centre is the mean energy of the middle 80% of its filled states, over all its element's atoms, and its marks are the means around their 10% and 90% points. Its count includes its share of the bonds, so a formally empty shell has one too.", "What a shell has below the lowest energy that is counted, as in the 2s bands of N, O and F, is left out, so its count can be short.", "Energies are from the valence-band top, and states are counted down to −12 eV. A shell may have gaps between its marks, so its centre is a mean and needn't be a level. Weight in a distant band can pull a mark far out, and the centre too.", "The shares of the highest filled and the lowest empty state are means over any states that are degenerate with them. Those within 0.3 eV can differ, since a flatter band nearby can outweigh that state.", "The rest of the states lies in shells that aren't named, such as most elements' outer s, or in no orbital, as between the atoms. Most metals' empty p shells aren't projected on, so their neighbours' counts and shares take in part of that weight.", "The d shell of La is wide enough to take in part of the neighbours' states, so its weight in the filled states can be too high.", "The f shell of La is empty in the free atom, so its count is mixed in from other states, and its weight in the filled states depends much on the projection.", "The remaining notes are on the crystal's structure and ground state.", "The gap in r²SCAN is typically 20 to 30% too narrow, by our tests."], "values": {"filled_shells": {"La 5d": {"electrons_per_atom": 1.1, "centre_eV": -2.44, "lower_mark_eV": -4.4, "upper_mark_eV": -0.7}, "La 4f": {"electrons_per_atom": 0.2, "centre_eV": -1.21, "lower_mark_eV": -3.9, "upper_mark_eV": -0.2}, "Tc 4d": {"electrons_per_atom": 4.2, "centre_eV": -3.9, "lower_mark_eV": -4.4, "upper_mark_eV": -3.5}, "O 2p": {"electrons_per_atom": 4.6, "centre_eV": -1.54, "lower_mark_eV": -4.1, "upper_mark_eV": -0.1}}, "shares_within_0.3_eV_of_the_valence_band_top_percent": {"O 2p": 98, "the rest": 1}, "shares_within_0.3_eV_of_the_conduction_band_bottom_percent": {"Tc 4d": 48, "O 2p": 45, "La 5d": 3, "La 4f": 2, "the rest": 3}, "shares_of_the_highest_filled_state_percent": {"O 2p": 99, "the rest": 1}, "shares_of_the_lowest_empty_state_percent": {"Tc 4d": 47, "O 2p": 42, "La 5d": 6, "La 4f": 2, "the rest": 3}}, "structure": {"cell": {"a": 8.827, "c": 27.96}, "sites": [["La", "6a", 0, 0, 0], ["Tc", "18b", 0.0085, 0.3644, 0.2728], ["O", "18b", 0.008, 0.4703, 0.3245], ["O", "18b", 0.0745, 0.2288, 0.5595], ["O", "18b", 0.0808, 0.5278, 0.9482], ["O", "18b", 0.1078, 0.2287, 0.9307]], "relaxed_in": "r²SCAN", "starting_structure": "a calculated one from the Alexandria database"}, "ground_state": {"method": "r²SCAN", "program": "our DFT code", "energy_above_hull_meV_per_atom": 0, "magnetic_order": "none"}, "run_times": {"this_property": ["Our DFT code, r²SCAN single point with density of states (32 atoms, 4×4×4 k-mesh, 8×8×8 k-mesh for the density of states): 2.9 min on 16 vCPUs (Intel Xeon)."]}}